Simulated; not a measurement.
{"material": "amorphous SiO₂/largely crystalline HfO₂ with an oxide layer of 75% Ga and 25% Te", "family": "dipole layers between amorphous silica and largely crystalline hafnia", "design": {"dopant": "Te", "codopant": "Ga", "share": 75}, "added_cations_1e14_per_cm2": {"Ga": 5.44, "Te": 1.81}, "method": "Learned potentials made this structure. NEP89 quenched the two films, and PET-MAD relaxed them, and then, with every mass set to 25 u, melted the middle of the stack at 5000 K, held it at 3200 K for 4.5 ps, cooled it to 1400 K in 9 ps and then to 100 K, and relaxed it. r²SCAN at 500 eV (PAW, Γ point, dipole correction) then relaxed it for up to 12 steps, towards 0.12 eV/Å. Atoms tagged 0 stayed where the potentials put them, and those tagged 2 moved as one body. The undoped stacks' and crystalline oxides' values were calculated beforehand in the DFT code, with the same PAW files. A threshold shift is the vacuum step of a blank, which is the same stack with a layer of HfO₂, less this stack's.", "check_against_measurements": "This method missed its check: for six elements, differences between mean shifts were 0.32 V off, where 0.25 was allowed and predicting no change gives 0.44. That supports a large change's direction, and not its size. The other quantities are unchecked. No measured shift was compared for Ga. No measured shift was compared for Te.", "limits": "There is no silicon channel, gate metal or fixed charge, and the layer was put at the interface by hand. The potentials have no explicit long-range electrostatics. PET-MAD's energies favour large dipoles more than r²SCAN's do, so it probably exaggerates differences between layers. The slab's free faces can set its gap. The melt's height is fixed by an assumed volume for each oxide, which the added thickness mostly repeats.", "note": "This is one small glass. Its step scatters from glass to glass by 0.6 to 1.2 V, depending on the layer, so only the mean of many is a prediction. A state's shares are as the DFT code divides it among the atoms, and another division would give other shares.", "zero_of_the_shifts": "The blank only adds HfO₂ to HfO₂, which should shift nothing, yet its vacuum step lies 0.26 ± 0.05 V from that of the stack with no layer, for an unknown cause. So the zero of these shifts is unsure by about that much, and those from the blank were mostly more negative than the measured ones. This layer's mean shift is negative from the blank and positive from the stack with no layer, so the calculation doesn't show which way it moves a threshold.", "threshold_shift_of_all_cells_V": {"mean": -0.071, "standard_error": 0.067, "cells": 128, "mean_from_the_stack_with_no_layer": 0.193}, "r2SCAN": {"vacuum_step_hafnia_less_silica_eV": -1.865, "slab_gap_eV": 3.387, "highest_filled_state_shares": {"Si": 0.01, "O": 0.93, "Hf": 0.0, "Ga": 0.04, "Te": 0.01}, "lowest_empty_state_shares": {"Si": 0.02, "O": 0.46, "Hf": 0.02, "Ga": 0.03, "Te": 0.47}, "threshold_shift_V": -0.048, "largest_force_left_eV_per_angstrom": 0.054, "dopants": {"Ga": {"effective_coordination_number": 4.23, "oxygen_bond_angstrom": 1.868, "share_of_its_oxygens_on_Si": 0.46, "share_of_its_oxygens_on_Hf": 0.5}, "Te": {"effective_coordination_number": 3.05, "oxygen_bond_angstrom": 1.926, "share_of_its_oxygens_on_Si": 0.17, "share_of_its_oxygens_on_Hf": 0.67}}, "Si_O_Si_bridges": 42, "oxygens_on_one_Si": 12, "O_O_bonds": 0}, "structure_from_the_learned_potentials": {"cell_angstrom": [10.5, 10.5, 29.0], "elements": "Si Si O O O O Si Si O Si Si Si O O Si O O O O O Si Si Si O Si Si O O Si Si O Si O O O O O Si Si O O O O O O O O O O O Si O Si O O O Si O O O Si O O O O O O O O Si Si O O O O O O O O Hf Hf O Hf Hf O O Hf O O Hf Hf O O O Hf O O O O O O O Hf O O Hf Hf Hf Hf O O Hf Hf O O O Hf Hf O O O O O O Hf O O Hf Hf O O O O Hf O O Hf O O O Hf O Hf O Ga Ga O O O Te Ga Ga O O O Ga Te O O O O O O Ga O", "tags": "010100010111011111010101011000001110111100011011101101011010000110011010122222112222222112211212121211111112222112212221112122121212211111221111111111111111111111111", "positions_angstrom": [[0.085, 1.847, 6.305], [1.005, 8.065, 9.26], [5.733, 1.923, 8.968], [3.359, 3.815, 12.539], [9.48, 2.924, 5.674], [9.494, 8.159, 6.245], [8.336, 3.964, 6.301], [3.727, 10.201, 12.727], [6.788, 7.422, 6.015], [3.193, 4.369, 11.028], [6.791, 1.351, 10.049], [9.868, 1.536, 12.767], [6.843, 3.628, 5.726], [1.687, 10.049, 15.714], [5.384, 9.074, 10.636], [8.174, 3.977, 13.15], [5.797, 7.884, 11.747], [3.451, 1.271, 12.771], [8.656, 5.58, 6.196], [8.74, 6.798, 13.881], [0.212, 9.227, 6.596], [3.676, 2.64, 13.614], [4.4, 2.756, 8.573], [1.629, 4.588, 10.78], [8.275, 7.118, 6.677], [8.848, 7.302, 9.736], [1.123, 8.944, 10.615], [4.267, 8.167, 5.234], [3.259, 9.254, 5.984], [3.869, 7.798, 8.352], [1.657, 8.867, 5.873], [5.261, 3.991, 5.987], [0.033, 2.948, 12.301], [8.162, 6.361, 10.813], [6.18, 5.324, 12.378], [4.216, 2.88, 5.362], [10.058, 8.511, 12.595], [0.154, 4.266, 11.342], [5.013, 6.404, 12.059], [3.707, 3.334, 9.899], [1.594, 2.156, 5.756], [10.28, 0.24, 6.109], [2.362, 7.375, 8.78], [4.995, 8.111, 9.435], [2.521, 9.344, 13.333], [8.092, 7.309, 8.297], [6.486, 10.22, 10.32], [5.76, 4.148, 17.956], [8.312, 1.604, 9.469], [3.715, 9.208, 7.555], [10.254, 7.092, 13.354], [8.988, 8.862, 10.276], [5.203, 6.975, 5.913], [4.051, 5.765, 10.904], [8.313, 3.641, 7.881], [10.119, 0.457, 11.57], [10.187, 9.379, 11.255], [0.012, 2.103, 7.907], [10.411, 6.88, 9.423], [4.516, 6.73, 7.353], [3.172, 1.799, 6.033], [5.078, 5.465, 5.287], [3.427, 1.845, 7.644], [0.935, 7.517, 14.422], [9.832, 3.768, 9.994], [3.462, 0.288, 5.477], [4.916, 3.97, 7.6], [10.394, 5.673, 12.319], [5.282, 2.925, 13.961], [9.313, 2.744, 8.775], [2.031, 8.757, 14.794], [0.502, 9.185, 8.215], [0.523, 5.867, 20.143], [4.394, 4.203, 21.953], [1.917, 2.447, 23.711], [4.726, 5.952, 23.765], [9.976, 2.445, 23.766], [1.918, 5.95, 23.712], [5.009, 2.295, 16.457], [9.503, 2.711, 18.152], [3.283, 9.449, 22.238], [7.166, 9.451, 23.71], [5.871, 7.698, 23.34], [0.62, 4.195, 23.341], [4.394, 0.7, 21.954], [1.866, 7.7, 21.752], [0.619, 7.696, 23.339], [5.11, 9.996, 13.615], [7.117, 10.238, 15.368], [0.622, 0.696, 23.341], [8.534, 9.448, 22.238], [2.998, 5.906, 20.058], [5.664, 9.379, 20.013], [9.646, 0.697, 21.953], [4.274, 2.482, 18.338], [7.116, 7.696, 21.753], [8.351, 4.462, 18.171], [1.917, 9.448, 23.711], [0.036, 1.87, 16.572], [7.168, 5.951, 23.712], [10.391, 7.419, 18.281], [2.97, 9.441, 20.17], [6.984, 4.222, 19.631], [5.721, 5.962, 19.697], [3.196, 0.694, 18.197], [1.505, 7.618, 19.651], [1.682, 4.201, 19.633], [3.283, 5.952, 22.238], [5.869, 0.698, 23.34], [4.725, 9.448, 23.765], [7.164, 2.448, 23.71], [4.21, 9.364, 18.564], [9.5, 9.29, 18.07], [9.977, 5.946, 23.763], [1.866, 4.199, 21.755], [3.257, 8.128, 15.621], [8.533, 2.446, 22.239], [8.534, 5.947, 22.238], [4.723, 2.452, 23.766], [8.285, 9.368, 20.062], [3.015, 2.468, 20.124], [0.626, 9.631, 19.275], [9.644, 4.194, 21.954], [8.283, 2.542, 20.017], [3.284, 2.451, 22.238], [7.116, 0.698, 21.754], [0.519, 2.258, 19.479], [5.868, 4.2, 23.342], [8.93, 0.973, 15.462], [7.114, 4.2, 21.755], [8.236, 6.057, 20.081], [1.866, 0.701, 21.753], [9.645, 7.698, 21.951], [6.85, 7.718, 19.643], [5.791, 2.249, 19.608], [7.833, 8.14, 17.834], [7.043, 0.582, 19.555], [6.462, 2.107, 11.411], [4.395, 7.7, 21.951], [9.976, 9.446, 23.765], [1.775, 0.728, 19.704], [9.519, 9.732, 16.176], [4.254, 5.977, 18.26], [2.958, 7.665, 18.27], [6.58, 3.338, 12.68], [4.446, 6.914, 15.072], [4.045, 9.774, 11.208], [2.708, 2.551, 14.904], [0.141, 1.127, 14.142], [6.808, 9.194, 13.798], [1.464, 1.331, 15.42], [6.556, 8.977, 16.766], [3.149, 4.165, 18.183], [5.879, 10.433, 17.799], [6.146, 7.943, 15.134], [8.091, 5.682, 12.525], [6.218, 3.655, 16.043], [7.832, 2.511, 16.386], [4.117, 6.688, 13.337], [8.391, 1.248, 13.451], [8.604, 0.712, 18.223], [5.407, 7.799, 17.896], [0.302, 4.356, 18.127], [9.677, 5.771, 18.794], [4.636, 5.6, 16.265]]}, "structure_after_r2SCAN": {"cell_angstrom": [10.5, 10.5, 29.0], "elements": "Si Si O O O O Si Si O Si Si Si O O Si O O O O O Si Si Si O Si Si O O Si Si O Si O O O O O Si Si O O O O O O O O O O O Si O Si O O O Si O O O Si O O O O O O O O Si Si O O O O O O O O Hf Hf O Hf Hf O O Hf O O Hf Hf O O O Hf O O O O O O O Hf O O Hf Hf Hf Hf O O Hf Hf O O O Hf Hf O O O O O O Hf O O Hf Hf O O O O Hf O O Hf O O O Hf O Hf O Ga Ga O O O Te Ga Ga O O O Ga Te O O O O O O Ga O", "tags": "010100010111011111010101011000001110111100011011101101011010000110011010122222112222222112211212121211111112222112212221112122121212211111221111111111111111111111111", "positions_angstrom": [[0.085, 1.847, 6.305], [1.002, 8.052, 9.246], [5.733, 1.923, 8.968], [3.448, 3.637, 12.546], [9.48, 2.924, 5.674], [9.494, 8.159, 6.245], [8.336, 3.964, 6.301], [3.878, 10.026, 12.826], [6.788, 7.422, 6.015], [3.224, 4.278, 11.075], [6.804, 1.296, 10.01], [9.974, 1.428, 12.812], [6.843, 3.628, 5.726], [1.945, 9.873, 15.665], [5.461, 9.01, 10.627], [8.25, 3.875, 13.095], [5.854, 7.776, 11.714], [3.527, 1.077, 12.966], [8.656, 5.58, 6.196], [8.749, 6.735, 13.851], [0.212, 9.227, 6.596], [3.795, 2.514, 13.671], [4.4, 2.756, 8.573], [1.66, 4.514, 10.872], [8.275, 7.118, 6.677], [8.865, 7.249, 9.721], [1.129, 8.886, 10.626], [4.267, 8.167, 5.234], [3.259, 9.254, 5.984], [3.869, 7.798, 8.352], [1.657, 8.867, 5.873], [5.261, 3.991, 5.987], [0.11, 2.855, 12.357], [8.199, 6.271, 10.774], [6.255, 5.198, 12.29], [4.216, 2.88, 5.362], [10.11, 8.46, 12.645], [0.179, 4.168, 11.387], [5.087, 6.294, 12.041], [3.701, 3.281, 9.908], [1.594, 2.156, 5.756], [10.28, 0.24, 6.109], [2.362, 7.375, 8.78], [4.987, 8.069, 9.444], [2.712, 9.054, 13.331], [8.092, 7.309, 8.297], [6.539, 10.15, 10.229], [6.06, 3.765, 17.953], [8.317, 1.586, 9.434], [3.715, 9.208, 7.555], [10.288, 7.01, 13.358], [8.994, 8.781, 10.331], [5.203, 6.975, 5.913], [4.058, 5.682, 10.938], [8.313, 3.641, 7.881], [10.121, 0.39, 11.568], [10.204, 9.31, 11.284], [0.012, 2.103, 7.907], [10.423, 6.85, 9.384], [4.516, 6.73, 7.353], [3.172, 1.799, 6.033], [5.078, 5.465, 5.287], [3.427, 1.845, 7.644], [1.001, 7.356, 14.405], [9.849, 3.71, 10.035], [3.462, 0.288, 5.477], [4.916, 3.97, 7.6], [10.393, 5.596, 12.329], [5.399, 2.81, 13.972], [9.313, 2.744, 8.775], [2.174, 8.522, 14.792], [0.502, 9.185, 8.215], [0.853, 5.47, 20.191], [4.712, 3.793, 21.99], [2.236, 2.038, 23.748], [5.045, 5.543, 23.802], [10.295, 2.035, 23.802], [2.236, 5.54, 23.748], [5.286, 1.897, 16.443], [9.825, 2.318, 18.213], [3.602, 9.04, 22.275], [7.485, 9.041, 23.746], [6.19, 7.289, 23.376], [0.938, 3.785, 23.377], [4.712, 0.291, 21.991], [2.185, 7.29, 21.789], [0.938, 7.286, 23.376], [5.254, 9.799, 13.728], [7.414, 9.855, 15.395], [0.941, 0.286, 23.378], [8.853, 9.039, 22.275], [3.325, 5.497, 20.093], [5.991, 8.967, 20.073], [9.965, 0.287, 21.99], [4.589, 2.071, 18.349], [7.435, 7.286, 21.789], [8.667, 4.059, 18.228], [2.236, 9.038, 23.748], [0.257, 1.571, 16.565], [7.486, 5.541, 23.749], [10.707, 7.02, 18.326], [3.29, 9.035, 20.213], [7.286, 3.813, 19.659], [6.058, 5.55, 19.723], [3.536, 0.282, 18.245], [1.825, 7.22, 19.689], [2.015, 3.799, 19.673], [3.601, 5.542, 22.275], [6.188, 0.289, 23.377], [5.044, 9.039, 23.802], [7.483, 2.038, 23.747], [4.543, 8.962, 18.623], [9.827, 8.895, 18.075], [10.296, 5.537, 23.8], [2.185, 3.789, 21.792], [3.309, 7.79, 15.667], [8.852, 2.036, 22.276], [8.852, 5.537, 22.274], [5.042, 2.042, 23.803], [8.613, 8.958, 20.092], [3.351, 2.056, 20.158], [0.956, 9.233, 19.289], [9.962, 3.785, 21.991], [8.597, 2.134, 20.067], [3.602, 2.041, 22.275], [7.435, 0.288, 21.79], [0.854, 1.84, 19.497], [6.187, 3.79, 23.378], [9.186, 0.632, 15.484], [7.432, 3.79, 21.792], [8.571, 5.667, 20.12], [2.185, 0.291, 21.79], [9.963, 7.288, 21.988], [7.186, 7.313, 19.677], [6.122, 1.86, 19.603], [8.155, 7.756, 17.845], [7.374, 0.178, 19.593], [6.507, 1.967, 11.428], [4.714, 7.291, 21.988], [10.295, 9.036, 23.802], [2.107, 0.315, 19.74], [9.83, 9.389, 16.199], [4.573, 5.576, 18.283], [3.289, 7.266, 18.321], [6.641, 3.253, 12.64], [4.552, 6.625, 15.128], [4.185, 9.744, 11.276], [2.848, 2.481, 14.983], [0.348, 0.916, 14.1], [6.912, 8.907, 13.83], [1.682, 1.143, 15.367], [6.866, 8.584, 16.797], [3.473, 3.75, 18.224], [6.219, 10.037, 17.858], [6.252, 7.678, 15.169], [8.162, 5.579, 12.472], [6.502, 3.252, 16.058], [8.058, 2.12, 16.45], [4.268, 6.523, 13.379], [8.543, 1.142, 13.571], [8.935, 0.317, 18.276], [5.739, 7.403, 17.949], [0.628, 3.958, 18.191], [10.006, 5.371, 18.835], [4.842, 5.302, 16.286]]}, "run_times": ["melt and quench of 2 cells with the learned potential PET-MAD, 64 runs (165 atoms): 2,039 to 6,008 s each on 4 vCPUs (AMD EPYC, Intel Xeon).", "r²SCAN relaxation, 128 runs (165 atoms): 120 to 684 s each on 16 vCPUs (AMD EPYC, Intel Xeon).", "HSE06 single point, 4 runs (165 atoms): 611 to 783 s each on 16 vCPUs (AMD EPYC)."]}